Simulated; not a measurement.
{"material": "amorphous SiO₂/largely crystalline HfO₂ with an oxide layer of 50% Ga and 50% Sn, at 3.6×10¹⁴ cations/cm²", "family": "thinner and thicker dipole layers between amorphous silica and largely crystalline hafnia", "design": {"dopant": "Sn", "codopant": "Ga", "share": 50, "cations": 4}, "added_cations_1e14_per_cm2": {"Ga": 1.81, "Sn": 1.81}, "method": "Learned potentials made this structure. NEP89 quenched the two films, and PET-MAD relaxed them, and then, with every mass set to 25 u, melted the middle of the stack at 5000 K, held it at 3200 K for 4.5 ps, cooled it to 1400 K in 9 ps and then to 100 K, and relaxed it. r²SCAN at 500 eV (PAW, Γ point, dipole correction) then relaxed it for up to 12 steps, towards 0.12 eV/Å. Atoms tagged 0 stayed where the potentials put them, and those tagged 2 moved as one body. The undoped stacks' and crystalline oxides' values were calculated beforehand in the DFT code, with the same PAW files. A threshold shift is the vacuum step of a blank, which is the same stack with a layer of HfO₂, less this stack's. The blank's layer has as many cations as this one. What HSE06 adds to the blank is taken from a blank with eight. No cell was tested for whether bonds still join the silica to the hafnia.", "check_against_measurements": "At this dose the method failed its check. With La, Al and Y, mean shifts from the blank were 0.165 V off, where predicting no shift gives 0.166, though the three came out in the measured order. From the stack with no layer, which wasn't the check's zero, they were 0.05 V off. The measured values were interpolated or scaled from other doses, and the other elements and quantities are unchecked at this one. No measured shift was compared for Ga. No measured shift was compared for Sn.", "limits": "There is no silicon channel, gate metal or fixed charge, and the layer was put at the interface by hand. The potentials have no explicit long-range electrostatics. PET-MAD's energies favour large dipoles more than r²SCAN's do, so it probably exaggerates differences between layers. The slab's free faces can set its gap. The melt's height is fixed by an assumed volume for each oxide, which the added thickness mostly repeats.", "note": "This is one small glass. Its step scatters from glass to glass by 0.6 to 1.2 V, depending on the layer, so only the mean of many is a prediction. A state's shares are as the DFT code divides it among the atoms, and another division would give other shares.", "zero_of_the_shifts": "The blank only adds HfO₂ to HfO₂, which should shift nothing, yet its vacuum step lies 0.21 ± 0.05 V from that of the stack with no layer, for an unknown cause. So the zero of these shifts is unsure by about that much, and those from the blank were mostly more negative than the measured ones.", "threshold_shift_of_all_cells_V": {"mean": 0.028, "standard_error": 0.079, "cells": 119, "mean_from_the_stack_with_no_layer": 0.277}, "r2SCAN": {"vacuum_step_hafnia_less_silica_eV": -1.006, "slab_gap_eV": 3.645, "highest_filled_state_shares": {"O": 0.95, "Si": 0.0, "Hf": 0.03, "Sn": 0.0, "Ga": 0.02}, "lowest_empty_state_shares": {"O": 0.56, "Si": 0.02, "Hf": 0.12, "Sn": 0.29, "Ga": 0.01}, "threshold_shift_V": 0.019, "largest_force_left_eV_per_angstrom": 0.103, "dopants": {"Ga": {"effective_coordination_number": 4.28, "oxygen_bond_angstrom": 1.86, "share_of_its_oxygens_on_Si": 0.0, "share_of_its_oxygens_on_Hf": 1.0}, "Sn": {"effective_coordination_number": 4.89, "oxygen_bond_angstrom": 2.008, "share_of_its_oxygens_on_Si": 0.3, "share_of_its_oxygens_on_Hf": 0.8}}, "Si_O_Si_bridges": 45, "oxygens_on_one_Si": 6, "O_O_bonds": 0}, "structure_from_the_learned_potentials": {"cell_angstrom": [10.5, 10.5, 28.0], "elements": "O O O O O O Si O O O O Si O Si O O O O O O Si Si O O O Si O O Si Si O O Si O O O Si Si O O O Si O Si O Si O O O O O Si Si Si O O Si Si O Si O Si O Si O O O Si O O O Si O O O Hf O O O Hf Hf Hf O O O Hf Hf O O O O O O O O O O O Hf O O Hf O Hf O Hf O O Hf Hf O O Hf O O Hf Hf Hf O O O O O Hf Hf Hf O O O O O O Hf O O O Hf Hf O O Hf Hf O O Sn O O O Ga O O O Ga Sn O", "tags": "10001101011011010100010001101011110100110100101110011000110110110010001012112222121121221212222111111221211221212112211222212111121221121112221211111111111", "positions_angstrom": [[0.213, 1.221, 15.794], [0.661, 9.747, 8.29], [6.392, 0.08, 6.025], [7.056, 6.276, 7.915], [10.256, 0.476, 12.988], [6.318, 4.895, 9.764], [3.548, 4.322, 8.536], [2.467, 6.76, 16.878], [1.014, 5.761, 5.667], [2.689, 8.562, 10.206], [7.105, 7.255, 13.749], [2.032, 4.522, 5.966], [4.905, 7.109, 10.953], [6.769, 9.449, 10.166], [0.21, 8.219, 6.172], [8.424, 2.147, 9.509], [8.786, 9.761, 7.014], [3.639, 5.384, 9.704], [6.623, 9.384, 8.439], [3.448, 2.837, 9.184], [7.683, 5.137, 8.846], [4.084, 8.52, 11.089], [4.848, 4.446, 7.567], [6.923, 8.059, 6.089], [3.56, 4.6, 5.314], [10.362, 5.716, 9.531], [4.983, 4.672, 11.897], [0.083, 6.417, 8.078], [1.791, 9.801, 9.543], [8.781, 2.547, 8.039], [7.443, 8.139, 11.038], [0.069, 4.737, 12.433], [3.217, 9.768, 13.837], [3.879, 8.813, 12.673], [0.452, 0.403, 5.911], [9.22, 2.586, 11.753], [10.4, 6.648, 6.468], [6.131, 1.59, 6.592], [0.244, 4.145, 9.922], [9.402, 7.109, 12.708], [1.228, 3.154, 5.517], [0.072, 3.455, 11.433], [7.602, 1.926, 7.151], [0.953, 1.858, 6.478], [0.517, 6.662, 10.652], [5.069, 4.354, 5.96], [8.768, 5.785, 9.833], [5.212, 9.577, 10.571], [6.743, 2.745, 11.585], [2.431, 1.623, 7.087], [10.278, 2.245, 7.532], [1.088, 0.799, 12.162], [7.966, 1.84, 11.011], [3.51, 1.493, 8.28], [5.62, 2.829, 5.64], [5.017, 1.381, 7.746], [7.78, 7.044, 12.234], [6.473, 4.167, 12.306], [8.871, 6.285, 5.982], [5.004, 5.561, 10.544], [0.977, 10.472, 10.757], [7.275, 6.494, 6.323], [7.458, 5.451, 12.017], [0.358, 6.334, 12.242], [2.263, 4.556, 7.578], [8.531, 4.134, 7.907], [7.548, 0.257, 10.836], [10.399, 9.663, 6.844], [6.222, 5.468, 5.568], [3.064, 0.186, 9.089], [2.4, 0.401, 13.011], [7.186, 9.444, 6.904], [9.097, 7.446, 17.122], [4.056, 10.249, 22.674], [7.593, 9.046, 19.004], [9.024, 7.347, 15.045], [9.292, 2.603, 20.672], [7.552, 7.809, 22.628], [7.558, 10.252, 22.676], [5.803, 3.85, 22.256], [5.791, 2.822, 18.597], [7.554, 1.192, 21.151], [8.931, 9.29, 15.074], [5.645, 4.249, 16.383], [4.053, 2.556, 22.623], [4.307, 0.101, 16.85], [4.058, 6.437, 21.15], [9.305, 0.073, 20.862], [5.524, 1.738, 16.82], [4.052, 5.0, 22.682], [2.306, 8.85, 14.822], [2.298, 2.596, 20.671], [0.558, 4.996, 22.686], [9.3, 7.85, 20.671], [5.807, 0.074, 20.859], [6.396, 4.103, 13.942], [4.262, 10.446, 14.872], [4.211, 3.975, 18.817], [9.172, 2.516, 18.363], [7.406, 6.532, 19.043], [7.505, 3.876, 18.503], [5.807, 9.102, 22.248], [5.801, 2.6, 20.668], [9.252, 0.657, 14.664], [7.553, 5.001, 22.686], [9.591, 8.516, 18.692], [7.473, 1.461, 14.12], [0.548, 2.554, 22.627], [9.302, 3.851, 22.261], [5.863, 8.004, 18.471], [5.806, 5.321, 20.866], [9.369, 10.494, 17.855], [7.555, 6.44, 21.156], [4.062, 6.605, 18.976], [7.393, 1.399, 19.043], [2.308, 9.099, 22.249], [0.559, 6.434, 21.154], [5.975, 5.937, 15.059], [9.951, 4.246, 17.918], [2.314, 7.846, 20.664], [7.547, 2.558, 22.629], [4.062, 7.807, 22.622], [9.306, 5.324, 20.874], [2.543, 2.599, 18.472], [4.054, 1.188, 21.149], [8.466, 5.498, 17.691], [2.453, 3.97, 17.078], [4.2, 1.396, 19.016], [0.992, 9.289, 18.119], [0.563, 7.805, 22.621], [6.149, 9.627, 17.057], [2.306, 5.318, 20.864], [9.306, 9.103, 22.254], [1.742, 6.781, 12.886], [2.534, 1.032, 17.16], [0.556, 10.246, 22.68], [3.907, 5.294, 17.247], [2.319, 7.83, 18.545], [3.959, 9.055, 18.164], [2.303, 0.07, 20.86], [0.554, 1.186, 21.153], [2.304, 3.85, 22.256], [0.504, 6.946, 19.093], [5.807, 7.849, 20.664], [6.671, 2.666, 15.422], [7.944, 5.635, 15.734], [8.248, 2.08, 16.559], [1.242, 2.386, 11.748], [0.742, 0.436, 17.309], [3.948, 5.896, 14.951], [0.608, 1.729, 18.863], [0.251, 6.543, 15.073], [7.535, 0.001, 17.821], [2.171, 6.886, 14.838], [5.654, 6.837, 16.814]]}, "structure_after_r2SCAN": {"cell_angstrom": [10.5, 10.5, 28.0], "elements": "O O O O O O Si O O O O Si O Si O O O O O O Si Si O O O Si O O Si Si O O Si O O O Si Si O O O Si O Si O Si O O O O O Si Si Si O O Si Si O Si O Si O Si O O O Si O O O Si O O O Hf O O O Hf Hf Hf O O O Hf Hf O O O O O O O O O O O Hf O O Hf O Hf O Hf O O Hf Hf O O Hf O O Hf Hf Hf O O O O O Hf Hf Hf O O O O O O Hf O O O Hf Hf O O Hf Hf O O Sn O O O Ga O O O Ga Sn O", "tags": "10001101011011010100010001101011110100110100101110011000110110110010001012112222121121221212222111111221211221212112211222212111121221121112221211111111111", "positions_angstrom": [[0.293, 1.351, 15.681], [0.661, 9.747, 8.29], [6.392, 0.08, 6.025], [7.056, 6.276, 7.915], [10.301, 0.522, 12.944], [6.315, 4.889, 9.75], [3.548, 4.322, 8.536], [2.565, 6.835, 16.762], [1.014, 5.761, 5.667], [2.706, 8.54, 10.155], [7.176, 7.327, 13.682], [2.032, 4.522, 5.966], [4.937, 7.128, 10.895], [6.776, 9.474, 10.154], [0.21, 8.219, 6.172], [8.487, 2.098, 9.504], [8.786, 9.761, 7.014], [3.634, 5.387, 9.7], [6.623, 9.384, 8.439], [3.448, 2.837, 9.184], [7.683, 5.137, 8.846], [4.095, 8.523, 11.042], [4.848, 4.446, 7.567], [6.923, 8.059, 6.089], [3.56, 4.6, 5.314], [10.368, 5.709, 9.517], [5.003, 4.709, 11.888], [0.083, 6.417, 8.078], [1.799, 9.786, 9.524], [8.781, 2.547, 8.039], [7.482, 8.169, 10.986], [0.105, 4.74, 12.405], [3.242, 9.79, 13.763], [3.885, 8.799, 12.624], [0.452, 0.403, 5.911], [9.226, 2.625, 11.745], [10.4, 6.648, 6.468], [6.131, 1.59, 6.592], [0.246, 4.141, 9.888], [9.46, 7.13, 12.639], [1.228, 3.154, 5.517], [0.092, 3.462, 11.401], [7.602, 1.926, 7.151], [0.953, 1.858, 6.478], [0.548, 6.656, 10.615], [5.069, 4.354, 5.96], [8.775, 5.789, 9.821], [5.218, 9.593, 10.549], [6.756, 2.794, 11.506], [2.431, 1.623, 7.087], [10.278, 2.245, 7.532], [1.128, 0.819, 12.112], [7.984, 1.851, 11.006], [3.51, 1.493, 8.28], [5.62, 2.829, 5.64], [5.017, 1.381, 7.746], [7.836, 7.085, 12.175], [6.508, 4.212, 12.238], [8.871, 6.285, 5.982], [5.005, 5.574, 10.522], [0.992, 10.448, 10.741], [7.275, 6.494, 6.323], [7.48, 5.506, 11.962], [0.412, 6.331, 12.205], [2.263, 4.556, 7.578], [8.531, 4.134, 7.907], [7.531, 0.278, 10.844], [10.399, 9.663, 6.844], [6.222, 5.468, 5.568], [3.064, 0.186, 9.089], [2.462, 0.446, 12.938], [7.186, 9.444, 6.904], [9.215, 7.56, 17.006], [4.166, 10.366, 22.525], [7.706, 9.145, 18.878], [9.108, 7.427, 14.954], [9.402, 2.719, 20.523], [7.662, 7.926, 22.479], [7.668, 10.368, 22.527], [5.913, 3.967, 22.107], [5.904, 2.956, 18.447], [7.665, 1.308, 21.002], [8.997, 9.369, 14.977], [5.751, 4.333, 16.31], [4.164, 2.673, 22.474], [4.402, 0.19, 16.753], [4.168, 6.553, 21.001], [9.415, 0.189, 20.713], [5.598, 1.837, 16.683], [4.162, 5.116, 22.533], [2.28, 8.893, 14.716], [2.408, 2.713, 20.522], [0.668, 5.113, 22.537], [9.41, 7.967, 20.522], [5.917, 0.19, 20.71], [6.496, 4.154, 13.873], [4.313, 10.426, 14.791], [4.308, 4.081, 18.706], [9.298, 2.579, 18.2], [7.522, 6.621, 18.896], [7.656, 3.964, 18.335], [5.918, 9.218, 22.099], [5.911, 2.716, 20.519], [9.293, 0.745, 14.608], [7.663, 5.118, 22.537], [9.702, 8.644, 18.562], [7.508, 1.503, 13.98], [0.658, 2.671, 22.478], [9.412, 3.968, 22.112], [5.975, 8.099, 18.338], [5.917, 5.437, 20.717], [9.475, 10.616, 17.722], [7.665, 6.556, 21.007], [4.169, 6.713, 18.844], [7.486, 1.504, 18.888], [2.419, 9.215, 22.1], [0.669, 6.55, 21.004], [6.072, 6.005, 14.976], [10.118, 4.285, 17.771], [2.424, 7.962, 20.515], [7.658, 2.675, 22.48], [4.172, 7.924, 22.473], [9.416, 5.441, 20.725], [2.648, 2.697, 18.328], [4.165, 1.304, 21.0], [8.66, 5.59, 17.6], [2.573, 4.054, 16.931], [4.317, 1.505, 18.857], [1.109, 9.395, 17.984], [0.674, 7.921, 22.471], [6.252, 9.724, 16.934], [2.417, 5.435, 20.714], [9.416, 9.22, 22.105], [1.822, 6.76, 12.803], [2.636, 1.133, 17.01], [0.666, 10.362, 22.53], [4.01, 5.381, 17.138], [2.423, 7.932, 18.411], [4.062, 9.156, 18.054], [2.413, 0.187, 20.711], [0.664, 1.303, 21.004], [2.414, 3.967, 22.107], [0.597, 7.042, 18.941], [5.918, 7.966, 20.515], [6.742, 2.714, 15.296], [8.045, 5.728, 15.671], [8.341, 2.133, 16.381], [1.267, 2.394, 11.67], [0.862, 0.529, 17.155], [4.048, 5.963, 14.839], [0.726, 1.803, 18.734], [0.328, 6.601, 14.964], [7.637, 0.093, 17.695], [2.256, 6.92, 14.74], [5.731, 6.944, 16.687]]}, "run_times": ["melt and quench of 2 cells with the learned potential PET-MAD, 64 runs (155 atoms): 1,915 to 4,981 s each on 4 vCPUs (AMD EPYC, Intel Xeon).", "r²SCAN relaxation, 128 runs (155 atoms): 108 to 999 s each on 16 vCPUs (AMD EPYC, Intel Xeon).", "HSE06 single point, 4 runs (155 atoms): 549 to 798 s each on 16 vCPUs (AMD EPYC, Intel Xeon)."]}